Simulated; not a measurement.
{"material": "amorphous Ti₅₇Te₄₃ oxide", "family": "optical oxide films and glasses", "design": {"base": "Ti", "second": "Te", "second_percent": 43, "third": null, "third_percent": 0, "fourth": null, "fourth_percent": 0}, "nominal_atomic_percent": {"O": 66.67, "Te": 14.33, "Ti": 19.0}, "method": "The learned potential PET-MAD-S 1.6 cooled 6 melts of about 100 atoms (starting temperature 2800 to 3400 K) at 62 to 75 K/ps, with its pressure corrected to DFT's, to 45% of their starting temperature, and then to 300 K in a few ps. r²SCAN+rVV10 then relaxed each glass's atoms and volume at 0 K. Springs kept the hot anions from pairing. So fast a quench leaves more disorder than a real glass has, and the composition may really crystallise or unmix. VASP then calculated the cells in r²SCAN+rVV10 at one k-point, without spin. A cell counts as relaxed if no force is over 0.15 eV/Å. A learned potential proposes how the ions follow a strain or a field, and directions in which it slides are pinned. That can leave one cell's modulus a fifth too high. The moduli are Voigt's averages, an upper bound. Neighbours are counted within 1.32 times the cation's usual distance to its three nearest anions, and their means are over the cations. The mean bond length averages each kind of bond's median. The formation energy is from the elements' crystals and molecules, whose runs had their own cutoff and k-meshes, with no correction. The electrons' responses are plain r²SCAN's. The spectrum is of independent electrons on a finer mesh, with the empty bands raised by HSE06's shift. Tauc's line is fitted where α is 30,000 to 200,000 per cm, and no gap is given where it ends well below the cells' lowest transitions. The index is at 633 nm, from ε∞ in a finite field, with that spectrum's dispersion.", "check_against_measurements": {"summary": "Against measurements on dense films and bulk glasses of oxides and oxynitrides, this method's mean error, and its root-mean-square error in a change, were: density 1% low and 5% (45 cases); Young's modulus 18% low and 21% (29 cases); index 1% high and 3% (34 cases); dielectric constant κ 3% low and 37% (76 cases); Tauc gap 13% low and 23% (31 cases, and 1 with no value). Over amorphous materials of all sorts, they were 1% high and 2% for 50 bond lengths, and 1% high and 13% for 53 coordination numbers. No formation energy or thermal conductivity was compared.", "properties": {"density": {"bar": "met", "least_change_taken_as_resolved": "12%"}, "Young's modulus": {"bar": "missed, with an error in a change of 21% (23% among films), against a bar of 11% and 64% for predicting no change", "least_change_taken_as_resolved": "26%"}, "refractive index": {"bar": "missed, with an error in a change of 4.1% among films, against a bar of 3.5% and 19% for predicting no change", "least_change_taken_as_resolved": "7%"}, "dielectric constant κ": {"bar": "missed, with an error in a change of 37% (45% among films), against a bar of 15% and 90% for predicting no change", "least_change_taken_as_resolved": "57%"}, "Tauc gap": {"bar": "missed, with an error in a change of 23%, against a bar of 9% and 39% for predicting no change", "least_change_taken_as_resolved": "26%"}, "mean bond length": {"bar": "missed, with an error in a change of 2.7% among films, against a bar of 2% and 22% for predicting no change", "least_change_taken_as_resolved": "4%"}, "mean coordination number": {"bar": "missed, with an error in a change of 13% (15% among films), against a bar of 10% and 69% for predicting no change", "least_change_taken_as_resolved": "17%"}}}, "density_g_per_cm3": {"mean": 4.699, "standard_error": 0.039, "cells": 6}, "youngs_modulus_gpa": {"mean": 72.785, "standard_error": 2.484, "cells": 6}, "refractive_index": {"mean": 2.301, "standard_error": 0.005, "cells": 4}, "static_dielectric_constant": {"mean": 24.921, "standard_error": 0.278, "cells": 4}, "tauc_gap_ev": {"mean": 3.611, "standard_error": 0.024, "cells": 4}, "mean_coordination": {"mean": 4.845, "standard_error": 0.028, "cells": 6}, "mean_bond_length_angstrom": {"mean": 1.936, "standard_error": 0.002, "cells": 6}, "formation_energy_ev_per_atom": {"mean": -2.342, "standard_error": 0.011, "cells": 6}, "reuss_lower_bound_on_youngs_modulus_gpa": 66.271, "neighbours": {"O": {"Te": {"number": 0.832, "median_distance_angstrom": 1.927}, "Ti": {"number": 1.59, "median_distance_angstrom": 1.94}}, "Te": {"O": {"number": 3.872, "median_distance_angstrom": 1.927}}, "Ti": {"O": {"number": 5.579, "median_distance_angstrom": 1.94}}}, "spectrum": {"note": "Near and below the gap it includes the defect states that so fast a quench leaves.", "photon_energy_ev": [2.6, 3.1, 3.6, 4.1, 4.6, 5.1, 5.6, 6.1, 6.6], "epsilon_2": [0.0, 0.0, 0.027, 0.638, 2.3, 4.605, 6.064, 6.252, 6.083]}, "notes_on_the_results": {"remarks": ["HSE06's highest filled and lowest empty levels at Γ, which may be a defect's, lie 3.63, 3.72, 3.66, 3.48 eV apart in the cells. It puts the six levels on each side of the gap 1.06 eV further apart, on average, than r²SCAN does.", "Tauc's line is fitted to the cells' mean r²SCAN spectrum of independent electrons, raised by that much, where α is 30,000 to 200,000 cm⁻¹. α first reaches 10,000 cm⁻¹ at 3.80 eV and 100,000 cm⁻¹ at 4.35 eV.", "The cells' own indices are 2.287, 2.311, 2.303, 2.304, and those cells' mean density is 4.721 g/cm³."]}, "run_times": ["melt and quench on the learned potential PET-MAD-S 1.6 (with VASP's single points, to correct its pressure), 6 runs (99 to 102 atoms): 7,554 to 10,358 s each on 4 vCPUs (AMD EPYC).", "r²SCAN+rVV10 relaxation in VASP, 6 runs (99 to 102 atoms): 676 to 5,525 s each on 16 vCPUs (AMD EPYC, Intel Xeon).", "r²SCAN response to a field in VASP, 4 runs (99 to 102 atoms): 1,307 to 2,439 s each on 16 vCPUs (AMD EPYC).", "r²SCAN+rVV10 force constants in VASP, 4 runs (99 to 102 atoms): 545 to 670 s each on 16 vCPUs (AMD EPYC, Intel Xeon).", "r²SCAN+rVV10 elastic constants in VASP, 6 runs (99 to 102 atoms): 973 to 2,402 s each on 16 vCPUs (AMD EPYC, Intel Xeon).", "HSE06 levels in VASP, 4 runs (99 to 102 atoms): 204 to 359 s each on 16 vCPUs (AMD EPYC, Intel Xeon).", "r²SCAN optical spectrum in VASP, 4 runs (99 to 102 atoms): 492 to 921 s each on 16 vCPUs (AMD EPYC)."]}